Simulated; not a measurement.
{"material": "amorphous SiO₂/largely crystalline HfO₂ with an oxide layer of 50% Al and 50% Mg", "family": "dipole layers between amorphous silica and largely crystalline hafnia", "design": {"dopant": "Al", "codopant": "Mg", "share": 50}, "added_cations_1e14_per_cm2": {"Al": 3.63, "Mg": 3.63}, "method": "Learned potentials made this structure. NEP89 quenched the two films, and PET-MAD relaxed them, and then, with every mass set to 25 u, melted the middle of the stack at 5000 K, held it at 3200 K for 4.5 ps, cooled it to 1400 K in 9 ps and then to 100 K, and relaxed it. r²SCAN at 500 eV (PAW, Γ point, dipole correction) then relaxed it for up to 12 steps, towards 0.12 eV/Å. Atoms tagged 0 stayed where the potentials put them, and those tagged 2 moved as one body. The undoped stacks' and crystalline oxides' values were calculated beforehand in the DFT code, with the same PAW files. A threshold shift is the vacuum step of a blank, which is the same stack with a layer of HfO₂, less this stack's.", "check_against_measurements": "This method missed its check: for six elements, differences between mean shifts were 0.32 V off, where 0.25 was allowed and predicting no change gives 0.44. That supports a large change's direction, and not its size. The other quantities are unchecked. Measured with Al alone, in other stacks: +40 mV for each 10¹⁴/cm² (Suarez-Segovia et al., IEEE Electron Device Letters), and +0.12 V for 0.56 nm of its oxide (Zheng et al., IEEE Transactions on Electron Devices, 2022).", "limits": "There is no silicon channel, gate metal or fixed charge, and the layer was put at the interface by hand. The potentials have no explicit long-range electrostatics. PET-MAD's energies favour large dipoles more than r²SCAN's do, so it probably exaggerates differences between layers. The slab's free faces can set its gap. The melt's height is fixed by an assumed volume for each oxide, which the added thickness mostly repeats.", "note": "This is one small glass. Its step scatters from glass to glass by 0.6 to 1.2 V, depending on the layer, so only the mean of many is a prediction. A state's shares are as the DFT code divides it among the atoms, and another division would give other shares.", "zero_of_the_shifts": "The blank only adds HfO₂ to HfO₂, which should shift nothing, yet its vacuum step lies 0.26 ± 0.05 V from that of the stack with no layer, for an unknown cause. So the zero of these shifts is unsure by about that much, and those from the blank were mostly more negative than the measured ones.", "threshold_shift_of_all_cells_V": {"mean": -0.264, "standard_error": 0.083, "cells": 128, "mean_from_the_stack_with_no_layer": 0.0}, "r2SCAN": {"vacuum_step_hafnia_less_silica_eV": -1.387, "slab_gap_eV": 4.093, "highest_filled_state_shares": {"O": 0.95, "Si": 0.03, "Hf": 0.01, "Mg": 0.01, "Al": 0.0}, "lowest_empty_state_shares": {"O": 0.39, "Si": 0.0, "Hf": 0.61, "Mg": 0.0, "Al": 0.0}, "threshold_shift_V": 0.092, "largest_force_left_eV_per_angstrom": 0.091, "dopants": {"Al": {"effective_coordination_number": 4.28, "oxygen_bond_angstrom": 1.789, "share_of_its_oxygens_on_Si": 0.29, "share_of_its_oxygens_on_Hf": 0.82}, "Mg": {"effective_coordination_number": 4.4, "oxygen_bond_angstrom": 2.059, "share_of_its_oxygens_on_Si": 0.65, "share_of_its_oxygens_on_Hf": 0.53}}, "Si_O_Si_bridges": 41, "oxygens_on_one_Si": 14, "O_O_bonds": 0}, "structure_from_the_learned_potentials": {"cell_angstrom": [10.5, 10.5, 28.0], "elements": "O O Si O O O O Si O O O Si O O O Si O Si Si O O O O O O O Si O Si Si O O O Si O O Si O Si O Si O O O O Si O O Si O Si O O O O Si O O Si O O Si Si O O Si Si O Si Si O O O O Hf O O O O O O O O O Hf Hf O Hf Hf O O Hf O Hf O O O Hf O Hf Hf O O O O O O Hf Hf O O O Hf Hf O O Hf O Hf O O Hf O O O Hf O O O O Hf Hf O Hf O O O Hf O O O O Hf Hf Mg O Mg Al O O O Mg O O Mg Al O O O Al O Al", "tags": "100010011000011001001011001001101010111110011001111100111000010011110011221211122212221211122112112121212221221112121211222212211112221121112121111111111111111111", "positions_angstrom": [[6.324, 8.941, 9.796], [10.329, 9.98, 5.339], [3.38, 1.358, 6.042], [6.757, 5.049, 8.236], [0.827, 9.38, 9.813], [6.169, 8.656, 5.539], [4.841, 9.188, 7.721], [2.153, 9.476, 10.817], [6.748, 6.899, 12.519], [3.032, 5.545, 5.114], [8.821, 7.913, 5.415], [7.364, 7.682, 6.082], [7.902, 3.769, 6.267], [8.567, 7.401, 10.111], [3.772, 9.292, 13.782], [0.332, 0.782, 6.158], [10.494, 8.426, 7.447], [4.224, 2.069, 9.037], [10.331, 9.633, 8.537], [9.469, 2.91, 8.263], [9.392, 3.697, 10.803], [4.723, 3.605, 8.863], [5.306, 5.715, 10.495], [5.258, 0.841, 9.339], [10.488, 4.592, 6.559], [1.016, 7.548, 5.148], [10.332, 3.337, 9.559], [3.54, 8.05, 5.776], [9.413, 3.357, 6.703], [5.347, 6.039, 12.1], [1.734, 5.596, 13.485], [0.295, 0.471, 7.761], [0.718, 2.104, 10.14], [10.304, 8.426, 5.817], [5.288, 4.768, 13.043], [1.853, 0.997, 5.722], [9.783, 8.611, 13.677], [8.117, 4.68, 12.723], [6.568, 1.157, 13.083], [2.154, 0.417, 11.704], [1.934, 1.999, 11.184], [9.912, 2.078, 5.835], [6.963, 6.157, 5.779], [6.83, 3.682, 10.493], [0.82, 4.558, 9.044], [3.625, 4.202, 5.88], [1.872, 6.428, 7.28], [1.781, 8.224, 11.76], [7.769, 8.401, 9.183], [3.591, 9.4, 10.057], [5.897, 4.542, 9.518], [9.685, 9.511, 12.394], [3.558, 1.579, 7.649], [3.666, 2.724, 5.191], [5.745, 10.482, 12.34], [5.01, 9.724, 9.248], [7.293, 0.576, 14.364], [4.324, 0.111, 5.575], [2.386, 6.914, 5.796], [5.187, 4.408, 6.248], [7.48, 7.823, 7.682], [8.052, 6.18, 13.295], [4.714, 9.126, 6.12], [2.556, 3.998, 7.104], [8.97, 6.915, 17.582], [1.657, 3.992, 13.801], [7.992, 3.515, 11.598], [5.242, 2.083, 13.534], [6.7, 4.818, 6.625], [1.29, 4.928, 7.515], [1.263, 3.837, 17.176], [8.794, 9.716, 9.011], [6.42, 5.621, 22.822], [1.17, 8.375, 21.061], [2.984, 2.531, 16.33], [1.162, 5.647, 20.87], [0.803, 8.631, 14.327], [1.811, 3.007, 12.442], [0.938, 7.207, 18.346], [4.674, 8.377, 21.049], [4.673, 0.402, 20.864], [6.421, 0.371, 22.817], [3.106, 3.735, 14.592], [2.918, 5.622, 22.815], [9.923, 9.495, 21.359], [8.169, 1.658, 22.454], [3.084, 4.424, 19.318], [8.169, 6.907, 22.451], [0.941, 0.333, 18.718], [8.409, 9.386, 17.166], [5.209, 3.509, 15.973], [4.67, 1.66, 22.448], [4.669, 3.125, 21.059], [4.758, 0.158, 18.714], [6.424, 9.57, 19.187], [9.92, 8.06, 22.886], [0.49, 3.426, 14.768], [6.408, 2.813, 17.459], [6.418, 8.062, 22.873], [4.64, 5.808, 18.67], [4.67, 6.912, 22.443], [7.784, 6.201, 14.881], [6.418, 2.812, 22.882], [2.807, 9.944, 19.181], [1.166, 3.122, 21.058], [9.917, 5.618, 22.822], [8.176, 8.372, 21.061], [2.448, 7.501, 13.581], [9.916, 4.242, 21.351], [9.917, 2.81, 22.879], [8.728, 8.858, 14.88], [9.952, 4.63, 19.198], [8.037, 0.32, 18.686], [2.917, 4.243, 21.351], [9.873, 9.522, 19.243], [2.924, 8.061, 22.872], [7.415, 7.592, 16.222], [9.924, 0.369, 22.83], [10.154, 2.668, 16.613], [4.171, 7.652, 18.849], [2.918, 2.811, 22.878], [2.923, 9.494, 21.347], [8.176, 0.396, 20.873], [4.671, 5.647, 20.866], [0.912, 9.38, 17.188], [1.168, 1.658, 22.45], [2.925, 0.37, 22.815], [8.31, 3.814, 17.186], [2.82, 1.074, 15.009], [6.423, 1.56, 19.039], [8.166, 5.328, 18.548], [6.42, 4.243, 21.353], [8.167, 3.118, 21.059], [1.167, 6.909, 22.45], [7.56, 1.256, 16.849], [4.342, 1.88, 17.69], [8.168, 5.646, 20.869], [1.382, 5.226, 18.613], [6.346, 4.338, 19.053], [6.411, 6.421, 17.592], [1.166, 0.4, 20.869], [9.78, 1.549, 18.446], [6.427, 9.494, 21.348], [2.697, 8.037, 17.591], [10.011, 8.084, 11.142], [1.489, 1.433, 17.165], [1.17, 10.453, 15.452], [8.374, 0.078, 15.615], [7.657, 2.096, 12.282], [4.25, 7.131, 12.534], [5.949, 8.418, 15.132], [5.644, 8.664, 13.022], [3.281, 2.225, 10.341], [3.042, 7.749, 15.594], [3.821, 0.655, 13.273], [4.869, 3.638, 14.242], [3.018, 5.969, 17.447], [9.425, 7.059, 13.029], [9.932, 0.942, 15.572], [10.038, 8.328, 17.863], [4.171, 9.644, 17.01], [4.332, 8.977, 15.417]]}, "structure_after_r2SCAN": {"cell_angstrom": [10.5, 10.5, 28.0], "elements": "O O Si O O O O Si O O O Si O O O Si O Si Si O O O O O O O Si O Si Si O O O Si O O Si O Si O Si O O O O Si O O Si O Si O O O O Si O O Si O O Si Si O O Si Si O Si Si O O O O Hf O O O O O O O O O Hf Hf O Hf Hf O O Hf O Hf O O O Hf O Hf Hf O O O O O O Hf Hf O O O Hf Hf O O Hf O Hf O O Hf O O O Hf O O O O Hf Hf O Hf O O O Hf O O O O Hf Hf Mg O Mg Al O O O Mg O O Mg Al O O O Al O Al", "tags": "100010011000011001001011001001101010111110011001111100111000010011110011221211122212221211122112112121212221221112121211222212211112221121112121111111111111111111", "positions_angstrom": [[6.352, 8.898, 9.8], [10.329, 9.98, 5.339], [3.38, 1.358, 6.042], [6.757, 5.049, 8.236], [0.875, 9.319, 9.75], [6.169, 8.656, 5.539], [4.841, 9.188, 7.721], [2.19, 9.374, 10.755], [6.817, 6.775, 12.49], [3.032, 5.545, 5.114], [8.821, 7.913, 5.415], [7.364, 7.682, 6.082], [7.902, 3.769, 6.267], [8.603, 7.325, 10.044], [3.82, 9.112, 13.701], [0.332, 0.782, 6.158], [10.494, 8.426, 7.447], [4.267, 2.046, 9.022], [10.331, 9.633, 8.537], [9.469, 2.91, 8.263], [9.488, 3.533, 10.807], [4.723, 3.605, 8.863], [5.4, 5.58, 10.531], [5.321, 0.823, 9.287], [10.488, 4.592, 6.559], [1.016, 7.548, 5.148], [10.401, 3.267, 9.526], [3.54, 8.05, 5.776], [9.413, 3.357, 6.703], [5.423, 5.9, 12.122], [1.745, 5.39, 13.408], [0.295, 0.471, 7.761], [0.827, 2.025, 10.018], [10.304, 8.426, 5.817], [5.326, 4.664, 13.107], [1.853, 0.997, 5.722], [9.861, 8.413, 13.515], [8.107, 4.537, 12.591], [6.588, 1.026, 12.993], [2.163, 0.297, 11.645], [1.98, 1.878, 11.127], [9.912, 2.078, 5.835], [6.963, 6.157, 5.779], [6.92, 3.514, 10.356], [0.839, 4.538, 9.045], [3.625, 4.202, 5.88], [1.872, 6.428, 7.28], [1.847, 8.06, 11.622], [7.796, 8.369, 9.179], [3.644, 9.358, 10.032], [5.953, 4.461, 9.501], [9.8, 9.337, 12.249], [3.558, 1.579, 7.649], [3.666, 2.724, 5.191], [5.709, 10.399, 12.227], [5.056, 9.705, 9.24], [7.343, 0.332, 14.197], [4.324, 0.111, 5.575], [2.386, 6.914, 5.796], [5.187, 4.408, 6.248], [7.48, 7.823, 7.682], [8.145, 6.023, 13.178], [4.714, 9.126, 6.12], [2.556, 3.998, 7.104], [9.066, 6.508, 17.429], [1.662, 3.792, 13.761], [8.042, 3.351, 11.501], [5.306, 1.958, 13.529], [6.7, 4.818, 6.625], [1.29, 4.928, 7.515], [1.359, 3.434, 17.027], [8.803, 9.7, 9.031], [6.523, 5.106, 22.621], [1.273, 7.86, 20.861], [3.062, 2.243, 16.268], [1.265, 5.132, 20.67], [0.868, 8.405, 14.191], [1.824, 2.858, 12.387], [1.039, 6.786, 18.158], [4.777, 7.862, 20.849], [4.776, -0.114, 20.664], [6.524, -0.144, 22.617], [3.103, 3.529, 14.563], [3.021, 5.107, 22.615], [10.026, 8.98, 21.158], [8.272, 1.143, 22.254], [3.174, 3.937, 19.104], [8.272, 6.392, 22.251], [1.042, -0.114, 18.536], [8.544, 8.978, 16.987], [5.183, 3.302, 15.999], [4.773, 1.144, 22.248], [4.772, 2.61, 20.859], [4.86, -0.301, 18.544], [6.525, 9.1, 18.972], [10.023, 7.544, 22.686], [0.459, 3.21, 14.668], [6.451, 2.354, 17.344], [6.521, 7.547, 22.673], [4.743, 5.331, 18.442], [4.773, 6.396, 22.243], [7.957, 5.951, 14.769], [6.521, 2.297, 22.682], [2.903, 9.436, 19.003], [1.269, 2.607, 20.858], [10.02, 5.102, 22.621], [8.279, 7.856, 20.861], [2.484, 7.272, 13.44], [10.018, 3.726, 21.151], [10.02, 2.295, 22.679], [8.752, 8.608, 14.664], [10.048, 4.166, 18.989], [8.148, -0.122, 18.514], [3.02, 3.728, 21.151], [9.977, 9.052, 19.057], [3.026, 7.546, 22.672], [7.488, 7.274, 16.123], [10.026, -0.146, 22.63], [10.213, 2.324, 16.482], [4.31, 7.182, 18.626], [3.02, 2.296, 22.678], [3.026, 8.979, 21.147], [8.279, -0.119, 20.673], [4.774, 5.132, 20.666], [1.016, 8.972, 16.995], [1.271, 1.143, 22.25], [3.028, -0.145, 22.615], [8.382, 3.371, 17.007], [2.854, 0.882, 14.877], [6.533, 1.119, 18.922], [8.259, 4.896, 18.352], [6.523, 3.728, 21.153], [8.27, 2.603, 20.858], [1.27, 6.394, 22.25], [7.578, 0.795, 16.7], [4.474, 1.428, 17.525], [8.27, 5.131, 20.669], [1.473, 4.814, 18.459], [6.454, 3.883, 18.876], [6.531, 5.988, 17.42], [1.268, -0.115, 20.669], [9.858, 1.096, 18.289], [6.53, 8.979, 21.148], [2.805, 7.6, 17.414], [10.132, 7.906, 11.003], [1.608, 1.049, 17.063], [1.271, 10.175, 15.32], [8.43, -0.236, 15.422], [7.681, 1.952, 12.197], [4.305, 6.994, 12.46], [6.046, 8.127, 15.01], [5.726, 8.559, 12.894], [3.366, 2.132, 10.361], [3.159, 7.367, 15.405], [3.876, 0.487, 13.2], [4.876, 3.492, 14.255], [3.103, 5.534, 17.255], [9.521, 6.867, 12.853], [10.001, 0.621, 15.436], [10.152, 7.906, 17.658], [4.226, 9.246, 16.853], [4.415, 8.631, 15.263]]}, "run_times": ["melt and quench of 2 cells with the learned potential PET-MAD, 64 runs (162 atoms): 2,383 to 5,736 s each on 4 vCPUs (AMD EPYC, Intel Xeon).", "r²SCAN relaxation, 128 runs (162 atoms): 90 to 1,083 s each on 16 vCPUs (AMD EPYC, Intel Xeon).", "HSE06 single point, 4 runs (162 atoms): 473 to 665 s each on 16 vCPUs (AMD EPYC, Intel Xeon)."]}